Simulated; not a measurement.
{"formula": "Rb2ZrF6", "space_group": "P-3m1", "property": "the optical frequencies, with the atoms that move in each", "method": {"name": "lattice dynamics at Γ, starting from the crystal as relaxed in optB88-vdW", "program": "VASP 6.6.1", "run_in": "optB88-vdW", "as_run": ["VASP calculated the vibrations at Γ from displacements in optB88-vdW, for the relaxed crystal."], "in_general": "The harmonic frequencies at the zone centre of the primitive cell are calculated in the ground state's own method and magnetic order, for a metal or an insulator. They leave out the longitudinal shift, anharmonicity and the rest of the zone, so they can't show that a crystal is stable. Against 15 or more crystals' measurements, r²SCAN's and HSE06's highest frequency was typically 2 or 3% off, more if soft. Our DFT code gives the force constants, or VASP the forces on displaced atoms, from which our own scripts take them. The scripts impose the crystal's symmetry and the acoustic sum rule, and find the modes."}, "notes": ["VASP calculated the vibrations at Γ from displacements in optB88-vdW, for the relaxed crystal."], "structure": {"cell": {"a": 6.12, "c": 4.766}, "sites": [["Rb", "2d", "1/3", "2/3", 0.2988], ["Zr", "1a", 0, 0, 0], ["F", "6i", 0.1602, 0.8398, 0.768]], "relaxed_in": "optB88-vdW", "starting_structure": "a measured one from the Crystallography Open Database"}, "values": {"lowest_optical_vibration_at_Γ_in_cm⁻¹": 45, "highest_vibration_at_Γ_without_the_longitudinal_shift_in_cm⁻¹": 564}, "notes_on_the_results": {"notes": ["Optical vibrations at Γ in cm⁻¹, each with the element that has the largest share of its kinetic energy: 45 (100% F), 77 (100% Rb), 78 (×2, 82% F), 90 (×2, 82% Rb), 91 (54% Rb), 96 (×2, 53% Rb), 148 (×2, 100% F), 153 (100% F), 164 (66% F), 214 (×2, 65% F), 229 (×2, 100% F), 248 (100% F), 454 (×2, 100% F), 483 (77% F), 492 (×2, 71% F), 564 (100% F). In a polar crystal these are the transverse frequencies.", "Each element's frequency in cm⁻¹, if one of its atoms moved in every primitive cell, all in step, with the other atoms held, as a root mean square over sites and directions: Rb 79, Zr 282 and F 297. The root mean square of all the frequencies at Γ, with the three acoustic ones as zero, is 263 cm⁻¹."]}, "run_times": {"this_calculation": ["VASP, optB88-vdW forces in one displaced cell for Γ phonons, 8 runs (9 atoms, 80 k-points): 79 s to 2.0 min each on 16 vCPUs, summing to 13 min."]}}